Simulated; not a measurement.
{"series": "Dopants on 3.12% of the Si sites of Si (1.5×10²¹ cm⁻³)", "what_changes": "the dopant", "about": "These values are gathered from the members' own records, and the series may have further members that aren't given here. A pair of members is compared in the methods that have both. The methods disagree on it if two put it in opposite orders, each by more than any stated margin, and it's otherwise too close to tell if one is within that margin. Signs are counted likewise. A percentage is null where the mean size is within the margin. Agreement between methods doesn't show that they're right.", "quantities": [{"quantity": "free electrons for each dopant, with holes negative", "methods_and_checks": ["Plane-wave PAW calculations in VASP 6.6.1 (our patched build) of ordered supercells with the undoped lattice, on r²SCAN's structures (with rVV10 in a layered host), with no spin–orbit coupling. Our own script unfolds their bands onto the host's."], "agreement": {"margin": 0.15, "all methods": {"on_each_pair's_order": {"agree": 118, "disagree": 0, "too_close_to_tell": 35}}, "r²SCAN against HSE06": {"on_each_pair's_order": {"agree": 118, "disagree": 0, "too_close_to_tell": 35}, "mean_difference": 0.0, "mean_absolute_difference_as_percent_of_the_mean_size": 0.0}, "TASK against HSE06": {"on_each_pair's_order": {"agree": 118, "disagree": 0, "too_close_to_tell": 35}, "mean_difference": 0.0, "mean_absolute_difference_as_percent_of_the_mean_size": 0.0}, "LAK against HSE06": {"on_each_pair's_order": {"agree": 118, "disagree": 0, "too_close_to_tell": 35}, "mean_difference": 0.0, "mean_absolute_difference_as_percent_of_the_mean_size": 0.0}}}, {"quantity": "the gap between the cell's own filled and empty bands, at the undoped lattice, in eV", "methods_and_checks": ["Plane-wave PAW calculations in VASP 6.6.1 (our patched build) of ordered supercells with the undoped lattice, on r²SCAN's structures (with rVV10 in a layered host), with no spin–orbit coupling. Our own script unfolds their bands onto the host's. It's over the k-points that were run, and counts the dopant's own bands. It's negative where they overlap, and isn't given where the carriers are clearly free or a band is partly filled."], "agreement": {"margin": 0.01, "all methods": {"on_each_pair's_order": {"agree": 31, "disagree": 4, "too_close_to_tell": 1}}, "r²SCAN against HSE06": {"on_each_pair's_order": {"agree": 33, "disagree": 2, "too_close_to_tell": 1}, "mean_difference": -0.311, "mean_absolute_difference_as_percent_of_the_mean_size": 41.0}, "TASK against HSE06": {"on_each_pair's_order": {"agree": 31, "disagree": 3, "too_close_to_tell": 2}, "mean_difference": -0.128, "mean_absolute_difference_as_percent_of_the_mean_size": 17.3}, "LAK against HSE06": {"on_each_pair's_order": {"agree": 32, "disagree": 3, "too_close_to_tell": 1}, "mean_difference": -0.0479, "mean_absolute_difference_as_percent_of_the_mean_size": 7.7}}}, {"quantity": "the change in the gap between the host's band edges, at the undoped lattice, in eV", "methods_and_checks": ["Plane-wave PAW calculations in VASP 6.6.1 (our patched build) of ordered supercells with the undoped lattice, on r²SCAN's structures (with rVV10 in a layered host), with no spin–orbit coupling. Our own script unfolds their bands onto the host's. None of these functionals has the carriers' dynamical screening, which narrows a real doped crystal's gap, and only the hybrid has part of their exchange. The gap's narrowing by carriers missed our check: for Si in β-Ga₂O₃ and Zn in GaAs, HSE06 gave only about 12% of that inferred from measurements, and the meta-GGAs about 5%. For 11 isovalent dopants in tetrahedral hosts and In₂O₃, HSE06's change of gap, with the lattice free, always had the measured sign, and a median error of 0.02 eV, or 18% (15 to 34% in the meta-GGAs). It missed our check on the differences between one host's dopants. The array's shape matters. For 147 dopants in two shapes of cell, scaled to one concentration, r²SCAN's change of gap differed by a median of 0.012 eV (28% of it), and for one in ten by over 0.04 eV, or more than its own size. The edges are the host's own, at Γ and at 0.83 of the way from Γ to X, and each is the mean of any states that the dopant splits, at one k-point of the cell. Its own states, a split-off one or another valley may lie further into the gap."], "agreement": {"margin": 0.01, "all methods": {"on_each_pair's_order": {"agree": 136, "disagree": 2, "too_close_to_tell": 14}}, "r²SCAN against HSE06": {"on_each_pair's_order": {"agree": 123, "disagree": 2, "too_close_to_tell": 11}, "mean_difference": 0.0294, "mean_absolute_difference_as_percent_of_the_mean_size": 29.3}, "TASK against HSE06": {"on_each_pair's_order": {"agree": 127, "disagree": 1, "too_close_to_tell": 8}, "mean_difference": 0.0108, "mean_absolute_difference_as_percent_of_the_mean_size": 15.2}, "LAK against HSE06": {"on_each_pair's_order": {"agree": 125, "disagree": 0, "too_close_to_tell": 11}, "mean_difference": 0.0136, "mean_absolute_difference_as_percent_of_the_mean_size": 17.5}}}, {"quantity": "the change in the gap once the lattice is free, in eV", "methods_and_checks": ["Plane-wave PAW calculations in VASP 6.6.1 (our patched build) of ordered supercells with the undoped lattice, on r²SCAN's structures (with rVV10 in a layered host), with no spin–orbit coupling. Our own script unfolds their bands onto the host's. None of these functionals has the carriers' dynamical screening, which narrows a real doped crystal's gap, and only the hybrid has part of their exchange. The gap's narrowing by carriers missed our check: for Si in β-Ga₂O₃ and Zn in GaAs, HSE06 gave only about 12% of that inferred from measurements, and the meta-GGAs about 5%. For 11 isovalent dopants in tetrahedral hosts and In₂O₃, HSE06's change of gap, with the lattice free, always had the measured sign, and a median error of 0.02 eV, or 18% (15 to 34% in the meta-GGAs). It missed our check on the differences between one host's dopants. The array's shape matters. For 147 dopants in two shapes of cell, scaled to one concentration, r²SCAN's change of gap differed by a median of 0.012 eV (28% of it), and for one in ten by over 0.04 eV, or more than its own size. The edges are the host's own, at Γ and at 0.83 of the way from Γ to X, and each is the mean of any states that the dopant splits, at one k-point of the cell. Its own states, a split-off one or another valley may lie further into the gap. To that is added the undoped host's change of gap, in r²SCAN, under the strain that would free the doped cell."], "agreement": {"margin": 0.01, "all methods": {"on_each_pair's_order": {"agree": 130, "disagree": 5, "too_close_to_tell": 17}}, "r²SCAN against HSE06": {"on_each_pair's_order": {"agree": 118, "disagree": 1, "too_close_to_tell": 17}, "mean_difference": 0.0295, "mean_absolute_difference_as_percent_of_the_mean_size": 31.8}, "TASK against HSE06": {"on_each_pair's_order": {"agree": 121, "disagree": 0, "too_close_to_tell": 15}, "mean_difference": 0.0109, "mean_absolute_difference_as_percent_of_the_mean_size": 16.5}, "LAK against HSE06": {"on_each_pair's_order": {"agree": 116, "disagree": 3, "too_close_to_tell": 17}, "mean_difference": 0.0136, "mean_absolute_difference_as_percent_of_the_mean_size": 19.6}}}, {"quantity": "the Fermi level's depth into the valence band, in eV", "methods_and_checks": ["Plane-wave PAW calculations in VASP 6.6.1 (our patched build) of ordered supercells with the undoped lattice, on r²SCAN's structures (with rVV10 in a layered host), with no spin–orbit coupling. Our own script unfolds their bands onto the host's. The rise of the absorption edge, or of the Fermi level over the valence edge, missed our check: for 10 donors in oxides and GaN, HSE06's was always above the measured one, by a median of 0.24 eV, or 82%, and the meta-GGAs' by 0.23 to 0.29 eV. It had the right order in 39 of the 41 pairs of one lab's samples that differ by over 0.05 eV. Between two shapes of cell, for 120 donors and acceptors in r²SCAN, the dopant's effect on the Fermi level differed by a median of 0.006 eV (2% of its depth), and for one in ten by over 0.04 eV (9%). Its effect on the mass differed by under 4% of the mass for nine in ten."]}, {"quantity": "the holes' optical mass, in free electron masses", "methods_and_checks": ["Plane-wave PAW calculations in VASP 6.6.1 (our patched build) of ordered supercells with the undoped lattice, on r²SCAN's structures (with rVV10 in a layered host), with no spin–orbit coupling. Our own script unfolds their bands onto the host's. The masses missed our check against measured plasma energies: for 10 pairs of host and dopant, HSE06's median error was 32%, and the meta-GGAs' 19 to 34%. In HSE06, Mo in In₂O₃ got no mass, and counts as a miss. P in Ge was within 1%, Sn in In₂O₃ about 10% too light, C in GaAs 45% too heavy, and Nb in SrTiO₃ 65% too light. Two labs' masses for Al in ZnO themselves differ by a factor of 1.8. Between two shapes of cell, for 120 donors and acceptors in r²SCAN, the dopant's effect on the Fermi level differed by a median of 0.006 eV (2% of its depth), and for one in ten by over 0.04 eV (9%). Its effect on the mass differed by under 4% of the mass for nine in ten."], "agreement": {"margin": 0.03, "all methods": {"on_each_pair's_order": {"agree": 10, "disagree": 0, "too_close_to_tell": 11}}, "TASK against r²SCAN": {"on_each_pair's_order": {"agree": 10, "disagree": 0, "too_close_to_tell": 11}, "mean_difference": -0.0309, "mean_absolute_difference_as_percent_of_the_mean_size": 7.6}, "HSE06 against r²SCAN": {"on_each_pair's_order": {"agree": 5, "disagree": 0, "too_close_to_tell": 10}, "mean_difference": -0.00533, "mean_absolute_difference_as_percent_of_the_mean_size": 1.3}, "LAK against r²SCAN": {"on_each_pair's_order": {"agree": 5, "disagree": 0, "too_close_to_tell": 10}, "mean_difference": 0.0185, "mean_absolute_difference_as_percent_of_the_mean_size": 4.6}}}, {"quantity": "the holes' optical mass over that of the undoped host's rigid bands with as many, less one, in %", "methods_and_checks": ["Plane-wave PAW calculations in VASP 6.6.1 (our patched build) of ordered supercells with the undoped lattice, on r²SCAN's structures (with rVV10 in a layered host), with no spin–orbit coupling. Our own script unfolds their bands onto the host's. Between two shapes of cell, for 120 donors and acceptors in r²SCAN, the dopant's effect on the Fermi level differed by a median of 0.006 eV (2% of its depth), and for one in ten by over 0.04 eV (9%). Its effect on the mass differed by under 4% of the mass for nine in ten."], "agreement": {"margin": 8.0, "all methods": {"on_each_pair's_order": {"agree": 0, "disagree": 0, "too_close_to_tell": 21}}, "TASK against r²SCAN": {"on_each_pair's_order": {"agree": 0, "disagree": 0, "too_close_to_tell": 21}, "mean_difference": 0.429, "mean_absolute_difference_as_percent_of_the_mean_size": null}, "HSE06 against r²SCAN": {"on_each_pair's_order": {"agree": 0, "disagree": 0, "too_close_to_tell": 15}, "mean_difference": -1.0, "mean_absolute_difference_as_percent_of_the_mean_size": null}, "LAK against r²SCAN": {"on_each_pair's_order": {"agree": 0, "disagree": 0, "too_close_to_tell": 15}, "mean_difference": 0.5, "mean_absolute_difference_as_percent_of_the_mean_size": null}}}, {"quantity": "the lattice's mean linear strain over the dopants' density, in Å³", "methods_and_checks": ["r²SCAN in VASP 6.6.1 (our patched build): the stress of an ordered supercell, relaxed at the undoped lattice, over the host's stiffness. Against measured lattices, for 17 dopants in Si, Ge, diamond, GaAs, GaSb and two oxides, the median error in the strain over the dopants' density was 0.25 Å³, or 9%, with every sign right, which passed our check. In those oxides, Nb's in SrTiO₃ was 1% too large, and Sn's in In₂O₃ 37% too small. It has no layered host."]}, {"quantity": "the scattering potential for holes, in eV Å³", "methods_and_checks": ["Plane-wave PAW calculations in VASP 6.6.1 (our patched build) of ordered supercells with the undoped lattice, on r²SCAN's structures (with rVV10 in a layered host), with no spin–orbit coupling. Our own script unfolds their bands onto the host's. The array folds host states near the valence edge onto each other, and the dopant's self-consistent potential mixes them. The scattering potential is the root-mean-square matrix element between those that first become nearly level, about 0.32 eV from the edge and 0.82 Å⁻¹ apart, times the cell's volume. Where a second band is nearly level at the same wavevector, the mean includes the element with it too, which may be zero by symmetry. In the Born approximation the rate of scattering between them goes as its square. It isn't a mobility, and says nothing of scattering between other states. It's left out where the dopant mixes them strongly with further levels. It hasn't been checked against measurements."], "agreement": {"margin": 10.0, "all methods": {"on_each_pair's_order": {"agree": 19, "disagree": 0, "too_close_to_tell": 2}}, "r²SCAN against HSE06": {"on_each_pair's_order": {"agree": 19, "disagree": 0, "too_close_to_tell": 2}, "mean_difference": -9.29, "mean_absolute_difference_as_percent_of_the_mean_size": 7.3}, "TASK against HSE06": {"on_each_pair's_order": {"agree": 14, "disagree": 0, "too_close_to_tell": 1}, "mean_difference": 3.33, "mean_absolute_difference_as_percent_of_the_mean_size": 4.5}, "LAK against HSE06": {"on_each_pair's_order": {"agree": 13, "disagree": 0, "too_close_to_tell": 2}, "mean_difference": 3.33, "mean_absolute_difference_as_percent_of_the_mean_size": 4.5}}}, {"quantity": "the scattering potential for electrons, in eV Å³", "methods_and_checks": ["Plane-wave PAW calculations in VASP 6.6.1 (our patched build) of ordered supercells with the undoped lattice, on r²SCAN's structures (with rVV10 in a layered host), with no spin–orbit coupling. Our own script unfolds their bands onto the host's. The array folds host states near the conduction edge onto each other, and the dopant's self-consistent potential mixes them. The scattering potential is the root-mean-square matrix element between those that first become nearly level, about 0.13 eV from the edge and 1.15 Å⁻¹ apart, times the cell's volume. Where a second band is nearly level at the same wavevector, the mean includes the element with it too, which may be zero by symmetry. In the Born approximation the rate of scattering between them goes as its square. It isn't a mobility, and says nothing of scattering between other states. It's left out where the dopant mixes them strongly with further levels. It hasn't been checked against measurements."], "agreement": {"margin": 10.0, "all methods": {"on_each_pair's_order": {"agree": 21, "disagree": 0, "too_close_to_tell": 7}}, "r²SCAN against HSE06": {"on_each_pair's_order": {"agree": 21, "disagree": 0, "too_close_to_tell": 7}, "mean_difference": -2.12, "mean_absolute_difference_as_percent_of_the_mean_size": 7.7}, "TASK against HSE06": {"on_each_pair's_order": {"agree": 22, "disagree": 0, "too_close_to_tell": 6}, "mean_difference": 5.75, "mean_absolute_difference_as_percent_of_the_mean_size": 15.4}, "LAK against HSE06": {"on_each_pair's_order": {"agree": 22, "disagree": 0, "too_close_to_tell": 6}, "mean_difference": -1.12, "mean_absolute_difference_as_percent_of_the_mean_size": 5.0}}}, {"quantity": "the Fermi level's depth into the conduction band, in eV", "methods_and_checks": ["Plane-wave PAW calculations in VASP 6.6.1 (our patched build) of ordered supercells with the undoped lattice, on r²SCAN's structures (with rVV10 in a layered host), with no spin–orbit coupling. Our own script unfolds their bands onto the host's. The rise of the absorption edge, or of the Fermi level over the valence edge, missed our check: for 10 donors in oxides and GaN, HSE06's was always above the measured one, by a median of 0.24 eV, or 82%, and the meta-GGAs' by 0.23 to 0.29 eV. It had the right order in 39 of the 41 pairs of one lab's samples that differ by over 0.05 eV. Between two shapes of cell, for 120 donors and acceptors in r²SCAN, the dopant's effect on the Fermi level differed by a median of 0.006 eV (2% of its depth), and for one in ten by over 0.04 eV (9%). Its effect on the mass differed by under 4% of the mass for nine in ten."], "agreement": {"margin": 0.03, "all methods": {"on_each_pair's_order": {"agree": 4, "disagree": 0, "too_close_to_tell": 2}}, "r²SCAN against HSE06": {"on_each_pair's_order": {"agree": 4, "disagree": 0, "too_close_to_tell": 2}, "mean_difference": -0.0198, "mean_absolute_difference_as_percent_of_the_mean_size": 4.7}, "TASK against HSE06": {"on_each_pair's_order": {"agree": 4, "disagree": 0, "too_close_to_tell": 2}, "mean_difference": 0.0127, "mean_absolute_difference_as_percent_of_the_mean_size": 3.0}, "LAK against HSE06": {"on_each_pair's_order": {"agree": 4, "disagree": 0, "too_close_to_tell": 2}, "mean_difference": -0.028, "mean_absolute_difference_as_percent_of_the_mean_size": 6.6}}}, {"quantity": "the electrons' optical mass, in free electron masses", "methods_and_checks": ["Plane-wave PAW calculations in VASP 6.6.1 (our patched build) of ordered supercells with the undoped lattice, on r²SCAN's structures (with rVV10 in a layered host), with no spin–orbit coupling. Our own script unfolds their bands onto the host's. The masses missed our check against measured plasma energies: for 10 pairs of host and dopant, HSE06's median error was 32%, and the meta-GGAs' 19 to 34%. In HSE06, Mo in In₂O₃ got no mass, and counts as a miss. P in Ge was within 1%, Sn in In₂O₃ about 10% too light, C in GaAs 45% too heavy, and Nb in SrTiO₃ 65% too light. Two labs' masses for Al in ZnO themselves differ by a factor of 1.8. Between two shapes of cell, for 120 donors and acceptors in r²SCAN, the dopant's effect on the Fermi level differed by a median of 0.006 eV (2% of its depth), and for one in ten by over 0.04 eV (9%). Its effect on the mass differed by under 4% of the mass for nine in ten."], "agreement": {"margin": 0.03, "all methods": {"on_each_pair's_order": {"agree": 0, "disagree": 0, "too_close_to_tell": 6}}, "r²SCAN against HSE06": {"on_each_pair's_order": {"agree": 0, "disagree": 0, "too_close_to_tell": 6}, "mean_difference": 0.0168, "mean_absolute_difference_as_percent_of_the_mean_size": 4.7}, "TASK against HSE06": {"on_each_pair's_order": {"agree": 0, "disagree": 0, "too_close_to_tell": 6}, "mean_difference": 0.006, "mean_absolute_difference_as_percent_of_the_mean_size": 1.7}, "LAK against HSE06": {"on_each_pair's_order": {"agree": 0, "disagree": 0, "too_close_to_tell": 6}, "mean_difference": 0.0373, "mean_absolute_difference_as_percent_of_the_mean_size": 10.6}}}, {"quantity": "the electrons' optical mass over that of the undoped host's rigid bands with as many, less one, in %", "methods_and_checks": ["Plane-wave PAW calculations in VASP 6.6.1 (our patched build) of ordered supercells with the undoped lattice, on r²SCAN's structures (with rVV10 in a layered host), with no spin–orbit coupling. Our own script unfolds their bands onto the host's. Between two shapes of cell, for 120 donors and acceptors in r²SCAN, the dopant's effect on the Fermi level differed by a median of 0.006 eV (2% of its depth), and for one in ten by over 0.04 eV (9%). Its effect on the mass differed by under 4% of the mass for nine in ten."], "agreement": {"margin": 8.0, "all methods": {"on_each_pair's_order": {"agree": 0, "disagree": 0, "too_close_to_tell": 6}}, "r²SCAN against HSE06": {"on_each_pair's_order": {"agree": 0, "disagree": 0, "too_close_to_tell": 6}, "mean_difference": 2.0, "mean_absolute_difference_as_percent_of_the_mean_size": null}, "TASK against HSE06": {"on_each_pair's_order": {"agree": 0, "disagree": 0, "too_close_to_tell": 6}, "mean_difference": 1.5, "mean_absolute_difference_as_percent_of_the_mean_size": null}, "LAK against HSE06": {"on_each_pair's_order": {"agree": 0, "disagree": 0, "too_close_to_tell": 6}, "mean_difference": 2.25, "mean_absolute_difference_as_percent_of_the_mean_size": null}}}]}